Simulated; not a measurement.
{"material": "amorphous Nb₀.₅Y₀.₅O₁.₇₁N₀.₁₉ on AlGaAs₂", "family": "amorphous insulators on silicon, germanium and other cubic channels", "design": {"channel": "AlGaAs2", "host": "Y", "guest": "Nb", "share": 0.5, "nitrogen": 0.1}, "what": "one periodic stack of amorphous Nb₀.₅Y₀.₅O₁.₇₁N₀.₁₉ and AlGaAs₂(001), with two interfaces", "formula": "Al24Ga24Nb22Y22As40N10O85", "method": "A stack is periodic, with two abrupt interfaces on AlGaAs₂(001), and has no native oxide, interlayer, hydrogen or fixed charge. Both of the channel's faces end in Al and Ga. The insulator has just enough extra anions to take the electrons of the faces' cut bonds. The channel is an unstrained, ordered cell of eight atoms, and not a random alloy. The insulator was melted and quenched between the faces by the learned potential PET-MAD, with every mass set to 25 u, under restraints that keep the channel whole, its back bonds free of anions, the anions apart and the film unpolarised. Then r²SCAN relaxed it for up to about eight steps at one k-point, with the channel's inner planes held, and lined up the two sides by the potentials at their atoms. The insulator's edges are medians over 6 cells of the glass alone, which PET-MAD quenched and r²SCAN relaxed. They are from PBE0 with 1/ε∞ of exact exchange, in one snapshot of PET-MAD's zero-point and 300 K vibrations. The channel's edges are HSE06's at r²SCAN's lattice, with the valence edge raised as spin–orbit coupling raises r²SCAN's. The code is our DFT code, but for the channel's lattice and spin–orbit shift and the glass's ε∞, which are VASP's.", "check_against_measurements": {"summary": "This method failed its check, against internal photoemission from one group on 12 channels and photoemission from seven groups on silicon. Between channels, a change in the insulator's conduction edge over the channel's valence edge was 0.68 eV off (root mean square), where 0.5 was allowed and predicting no change gives 0.70. A change of insulator was 0.69 eV off for electrons, against 0.64, and 0.87 for holes, against 0.92. Without silica, both were about twice as far off as predicting no change. Against internal photoemission, the conduction edges of insulators other than silica lay 0.5 eV too low on silicon, on average, and 0.5 eV too high on germanium. Barriers for holes were 0.7 eV too high on average, and Al₂O₃'s and HfO₂'s on silicon 0.9 to 2.3 eV too high. Nine of the alloy channels weren't compared, SiGe among them. The channel's gap, which the barrier for electrons subtracts, is unchecked, as are the density, the permittivity and the bonds.", "properties": {}}, "caveats": ["The potential feels no long-range field, and it sets where the ions near the interface end up, and so the interface's dipole. Melting eight pairs again in r²SCAN moved their mean barriers by up to 0.7 eV, and the standard errors leave that out.", "A stack has a gap if r²SCAN gives it over 0.3 eV at its one k-point. The others are averaged in, and the mean is unsound if they are the majority.", "By our own rule, a cell is partly crystallised if its cations' strongest Bragg peak is over half a perfect crystal's. Glassy ones have 0.15 to 0.4 of it, and some lie between.", "The hybrid's gaps of these glasses can miss those of real films by about 2 eV either way. Silica's is 9.9 eV against a measured 8.9 (Afanas'ev and Stesmans, 2000)."], "this_stack": {"electron_barrier_ev": 0.345, "hole_barrier_ev": 2.519, "r2scan_gap_at_one_k_point_ev": 1.397}, "mean_of_all_stacks": {"electron_barrier_ev": 0.143, "hole_barrier_ev": 2.723, "percent_with_a_gap": 100.0}, "partly_crystallised": false, "strongest_bragg_peak_of_the_cations": 0.211, "mean_atom_of_the_channel_faces": {"bonds_to_insulator_anions": 2.0, "bonds_to_insulator_cations": 0.062, "bonds_along_the_face": 0.0, "share_with_under_four_bonds": 0.0}, "largest_force_left_ev_angstrom": 0.043, "quench_ps": 13.8, "structure_from_learned_potential": {"lattice_angstrom": [[11.347, 0.0, 0.0], [0.0, 11.347, 0.0], [0.0, 0.0, 32.767]], "sites_fractional": [["Al", 0.0234, 0.0532, 0.4382], ["Ga", 0.2427, 0.2478, 0.4299], ["Al", 0.9729, 0.5025, 0.4352], ["Ga", 0.2777, 0.7781, 0.4288], ["Al", 0.4952, 0.9775, 0.4295], ["Ga", 0.7718, 0.29, 0.4323], ["Al", 0.5143, 0.5369, 0.4376], ["Ga", 0.7438, 0.7337, 0.4323], ["As", 0.1239, 0.3905, 0.3916], ["As", 0.3766, 0.1226, 0.3891], ["As", 0.1203, 0.8893, 0.3936], ["As", 0.3785, 0.6297, 0.3888], ["As", 0.6173, 0.3872, 0.3924], ["As", 0.8717, 0.1331, 0.3923], ["As", 0.6315, 0.8687, 0.3877], ["As", 0.8735, 0.6272, 0.387], ["Al", 0.0027, 0.2562, 0.3483], ["Ga", 0.2508, 0.0015, 0.3461], ["Al", 0.0039, 0.7563, 0.3472], ["Ga", 0.2507, 0.5016, 0.3467], ["Al", 0.5003, 0.2522, 0.3474], ["Ga", 0.753, 0.003, 0.3472], ["Al", 0.5027, 0.7503, 0.345], ["Ga", 0.7467, 0.4998, 0.3456], ["As", 0.1246, 0.125, 0.303], ["As", 0.3754, 0.375, 0.303], ["As", 0.1246, 0.625, 0.303], ["As", 0.3754, 0.875, 0.303], ["As", 0.6246, 0.125, 0.303], ["As", 0.8754, 0.375, 0.303], ["As", 0.6246, 0.625, 0.303], ["As", 0.8754, 0.875, 0.303], ["Al", 0.0, 0.0, 0.2597], ["Ga", 0.25, 0.25, 0.2597], ["Al", 0.0, 0.5, 0.2597], ["Ga", 0.25, 0.75, 0.2597], ["Al", 0.5, 0.0, 0.2597], ["Ga", 0.75, 0.25, 0.2597], ["Al", 0.5, 0.5, 0.2597], ["Ga", 0.75, 0.75, 0.2597], ["As", 0.1246, 0.375, 0.2164], ["As", 0.3754, 0.125, 0.2164], ["As", 0.1246, 0.875, 0.2164], ["As", 0.3754, 0.625, 0.2164], ["As", 0.6246, 0.375, 0.2164], ["As", 0.8754, 0.125, 0.2164], ["As", 0.6246, 0.875, 0.2164], ["As", 0.8754, 0.625, 0.2164], ["Al", 0.0, 0.25, 0.1731], ["Ga", 0.25, 0.0, 0.1731], ["Al", 0.0, 0.75, 0.1731], ["Ga", 0.25, 0.5, 0.1731], ["Al", 0.5, 0.25, 0.1731], ["Ga", 0.75, 0.0, 0.1731], ["Al", 0.5, 0.75, 0.1731], ["Ga", 0.75, 0.5, 0.1731], ["As", 0.1246, 0.125, 0.1299], ["As", 0.3754, 0.375, 0.1299], ["As", 0.1246, 0.625, 0.1299], ["As", 0.3754, 0.875, 0.1299], ["As", 0.6246, 0.125, 0.1299], ["As", 0.8754, 0.375, 0.1299], ["As", 0.6246, 0.625, 0.1299], ["As", 0.8754, 0.875, 0.1299], ["Al", 0.9935, 0.0029, 0.0847], ["Ga", 0.2426, 0.2569, 0.0894], ["Al", 0.0037, 0.4984, 0.0857], ["Ga", 0.2512, 0.7455, 0.0844], ["Al", 0.5012, 0.9955, 0.0885], ["Ga", 0.7551, 0.2471, 0.0872], ["Al", 0.4961, 0.5061, 0.0865], ["Ga", 0.7486, 0.7531, 0.0847], ["As", 0.1277, 0.3731, 0.0409], ["As", 0.3723, 0.1275, 0.0537], ["As", 0.1241, 0.8768, 0.0435], ["As", 0.3722, 0.6161, 0.0382], ["As", 0.6346, 0.3825, 0.0485], ["As", 0.8648, 0.128, 0.0375], ["As", 0.616, 0.8801, 0.0397], ["As", 0.8784, 0.6235, 0.0437], ["Al", 0.021, 0.2325, 0.9977], ["Ga", 0.2379, 0.0267, 0.0081], ["Al", 0.9958, 0.7533, 0.0012], ["Ga", 0.284, 0.448, 0.9936], ["Al", 0.5029, 0.2546, 0.0155], ["Ga", 0.695, 0.041, 0.9962], ["Al", 0.5192, 0.7275, 0.9977], ["Ga", 0.7434, 0.5092, 0.0016], ["Y", 0.7272, 0.9632, 0.4981], ["N", 0.2245, 0.5492, 0.7655], ["O", 0.6695, 0.3152, 0.7264], ["O", 0.371, 0.1587, 0.6009], ["O", 0.5153, 0.5511, 0.7129], ["O", 0.3969, 0.3098, 0.9802], ["N", 0.1367, 0.3228, 0.7052], ["O", 0.7413, 0.5357, 0.7562], ["Nb", 0.8724, 0.0156, 0.7138], ["O", 0.9869, 0.5119, 0.7445], ["Y", 0.6113, 0.5949, 0.9247], ["O", 0.6386, 0.3649, 0.8168], ["O", 0.1486, 0.1244, 0.6365], ["O", 0.2962, 0.2261, 0.9086], ["O", 0.765, 0.4855, 0.6666], ["Y", 0.3063, 0.404, 0.8827], ["O", 0.4784, 0.8861, 0.8441], ["O", 0.5211, 0.1406, 0.7615], ["N", 0.8885, 0.1574, 0.5166], ["N", 0.8914, 0.3332, 0.7921], ["O", 0.2488, 0.7496, 0.9104], ["O", 0.9565, 0.8102, 0.8751], ["Y", 0.3005, 0.012, 0.6393], ["Y", 0.864, 0.5979, 0.5354], ["O", 0.127, 0.1266, 0.9842], ["Nb", 0.522, 0.1254, 0.5763], ["O", 0.1557, 0.9322, 0.5251], ["O", 0.6857, 0.283, 0.481], ["O", 0.8987, 0.837, 0.9719], ["O", 0.4399, 0.073, 0.5273], ["Nb", 0.8667, 0.8966, 0.9206], ["O", 0.0026, 0.5782, 0.4802], ["Nb", 0.0254, 0.0417, 0.5353], ["N", 0.3342, 0.0217, 0.9593], ["O", 0.1387, 0.2335, 0.789], ["O", 0.769, 0.7191, 0.9102], ["O", 0.0833, 0.5732, 0.667], ["O", 0.9444, 0.9922, 0.5798], ["O", 0.7746, 0.96, 0.8684], ["O", 0.7515, 0.222, 0.8918], ["Nb", 0.8654, 0.6607, 0.8688], ["O", 0.3698, 0.1044, 0.6925], ["O", 0.0553, 0.3351, 0.6242], ["O", 0.6227, 0.6158, 0.9912], ["O", 0.2237, 0.8173, 0.6341], ["O", 0.5989, 0.6204, 0.8586], ["O", 0.5746, 0.8398, 0.5044], ["O", 0.9043, 0.372, 0.4498], ["O", 0.991, 0.7405, 0.5479], ["O", 0.0608, 0.0199, 0.8201], ["Y", 0.1159, 0.1392, 0.9162], ["Nb", 0.6643, 0.4664, 0.7078], ["O", 0.4966, 0.7551, 0.9454], ["N", 0.4052, 0.7086, 0.5438], ["O", 0.9671, 0.9712, 0.4799], ["Nb", 0.4123, 0.154, 0.9441], ["O", 0.5702, 0.1513, 0.9817], ["O", 0.1141, 0.1754, 0.5465], ["Nb", 0.4209, 0.4897, 0.6553], ["O", 0.2415, 0.9949, 0.8792], ["Y", 0.7894, 0.0705, 0.6149], ["Y", 0.5935, 0.7524, 0.8105], ["Y", 0.8924, 0.9103, 0.8152], ["O", 0.5113, 0.0729, 0.9057], ["O", 0.6686, 0.6235, 0.5448], ["O", 0.3815, 0.8921, 0.4511], ["Y", 0.2141, 0.2898, 0.5885], ["Nb", 0.6751, 0.0846, 0.8866], ["O", 0.3992, 0.3421, 0.7425], ["O", 0.8179, 0.7867, 0.4789], ["O", 0.4951, 0.4423, 0.8918], ["O", 0.3361, 0.4222, 0.6158], ["Nb", 0.154, 0.6278, 0.8125], ["Nb", 0.2101, 0.9563, 0.8259], ["Y", 0.2703, 0.5675, 0.5182], ["Y", 0.8748, 0.3978, 0.6163], ["O", 0.7287, 0.0942, 0.7226], ["O", 0.6734, 0.0416, 0.5569], ["Nb", 0.0486, 0.2158, 0.669], ["O", 0.7292, 0.999, 0.9411], ["O", 0.1773, 0.4067, 0.5355], ["Y", 0.707, 0.2095, 0.7821], ["Nb", 0.5503, 0.6786, 0.5134], ["O", 0.2, 0.7927, 0.8143], ["Nb", 0.1263, 0.4896, 0.7116], ["N", 0.2463, 0.4945, 0.9405], ["O", 0.8624, 0.1003, 0.7986], ["O", 0.5513, 0.8938, 0.7667], ["O", 0.2224, 0.7193, 0.4784], ["O", 0.4504, 0.5419, 0.4869], ["O", 0.592, 0.0563, 0.4606], ["Nb", 0.3421, 0.7402, 0.601], ["Y", 0.3907, 0.877, 0.9083], ["O", 0.8214, 0.5043, 0.8482], ["Y", 0.0358, 0.7825, 0.4882], ["O", 0.9908, 0.2816, 0.9485], ["O", 0.7843, 0.7446, 0.8224], ["O", 0.9852, 0.623, 0.8139], ["Nb", 0.4869, 0.0114, 0.7968], ["O", 0.7574, 0.4675, 0.9464], ["O", 0.9105, 0.5774, 0.5988], ["N", 0.1935, 0.5556, 0.8592], ["O", 0.623, 0.639, 0.4544], ["O", 0.8518, 0.9497, 0.6638], ["O", 0.4978, 0.5905, 0.7894], ["Y", 0.0319, 0.3155, 0.5037], ["Nb", 0.3865, 0.4979, 0.7555], ["Y", 0.2792, 0.1918, 0.7438], ["O", 0.9752, 0.0102, 0.9183], ["O", 0.5916, 0.0979, 0.6317], ["O", 0.9823, 0.5709, 0.9012], ["O", 0.8855, 0.2071, 0.6594], ["N", 0.3164, 0.0327, 0.7904], ["O", 0.0843, 0.6698, 0.9704], ["Nb", 0.7735, 0.2661, 0.5348], ["O", 0.5398, 0.3763, 0.6641], ["Nb", 0.9947, 0.2074, 0.8114], ["O", 0.763, 0.2509, 0.5933], ["Y", 0.3542, 0.9014, 0.519], ["O", 0.4452, 0.6448, 0.6333], ["Nb", 0.5382, 0.4742, 0.8359], ["Y", 0.8836, 0.3774, 0.9055], ["Y", 0.5008, 0.2186, 0.4851], ["O", 0.3929, 0.9028, 0.5905], ["O", 0.5606, 0.2634, 0.55], ["O", 0.8861, 0.8927, 0.7499], ["Y", 0.5526, 0.178, 0.6923], ["Y", 0.0508, 0.6971, 0.6105], ["O", 0.3851, 0.4228, 0.8183], ["O", 0.1137, 0.1674, 0.4561], ["O", 0.3473, 0.3079, 0.4658], ["O", 0.0168, 0.2463, 0.8667], ["Nb", 0.8754, 0.4959, 0.7878], ["O", 0.6124, 0.0959, 0.8318], ["O", 0.2146, 0.6428, 0.581], ["N", 0.8729, 0.3956, 0.54], ["O", 0.3056, 0.5123, 0.6968], ["Nb", 0.1532, 0.6208, 0.9211], ["O", 0.023, 0.0982, 0.7151]]}, "structure_after_r2scan": {"lattice_angstrom": [[11.347, 0.0, 0.0], [0.0, 11.347, 0.0], [0.0, 0.0, 32.767]], "sites_fractional": [["Al", 0.0185, 0.0457, 0.4362], ["Ga", 0.2423, 0.2355, 0.4314], ["Al", 0.9813, 0.4957, 0.4337], ["Ga", 0.2794, 0.7771, 0.4281], ["Al", 0.5016, 0.9717, 0.4296], ["Ga", 0.7708, 0.2891, 0.4324], ["Al", 0.5143, 0.5312, 0.4354], ["Ga", 0.7477, 0.7236, 0.4331], ["As", 0.1296, 0.3827, 0.3917], ["As", 0.3799, 0.1181, 0.3896], ["As", 0.121, 0.8867, 0.3929], ["As", 0.3779, 0.6284, 0.3881], ["As", 0.618, 0.384, 0.3912], ["As", 0.8693, 0.1327, 0.3916], ["As", 0.6374, 0.863, 0.3881], ["As", 0.8781, 0.6227, 0.3869], ["Al", 0.002, 0.2544, 0.3482], ["Ga", 0.2512, 0.0006, 0.346], ["Al", 0.0036, 0.7553, 0.3469], ["Ga", 0.2504, 0.5005, 0.3463], ["Al", 0.4995, 0.2504, 0.3472], ["Ga", 0.7525, 0.0018, 0.347], ["Al", 0.5035, 0.7501, 0.3452], ["Ga", 0.7473, 0.4994, 0.3454], ["As", 0.1246, 0.125, 0.303], ["As", 0.3754, 0.375, 0.303], ["As", 0.1246, 0.625, 0.303], ["As", 0.3754, 0.875, 0.303], ["As", 0.6246, 0.125, 0.303], ["As", 0.8754, 0.375, 0.303], ["As", 0.6246, 0.625, 0.303], ["As", 0.8754, 0.875, 0.303], ["Al", 0.0, 0.0, 0.2597], ["Ga", 0.25, 0.25, 0.2597], ["Al", 0.0, 0.5, 0.2597], ["Ga", 0.25, 0.75, 0.2597], ["Al", 0.5, 0.0, 0.2597], ["Ga", 0.75, 0.25, 0.2597], ["Al", 0.5, 0.5, 0.2597], ["Ga", 0.75, 0.75, 0.2597], ["As", 0.1246, 0.375, 0.2164], ["As", 0.3754, 0.125, 0.2164], ["As", 0.1246, 0.875, 0.2164], ["As", 0.3754, 0.625, 0.2164], ["As", 0.6246, 0.375, 0.2164], ["As", 0.8754, 0.125, 0.2164], ["As", 0.6246, 0.875, 0.2164], ["As", 0.8754, 0.625, 0.2164], ["Al", 0.0, 0.25, 0.1731], ["Ga", 0.25, 0.0, 0.1731], ["Al", 0.0, 0.75, 0.1731], ["Ga", 0.25, 0.5, 0.1731], ["Al", 0.5, 0.25, 0.1731], ["Ga", 0.75, 0.0, 0.1731], ["Al", 0.5, 0.75, 0.1731], ["Ga", 0.75, 0.5, 0.1731], ["As", 0.1246, 0.125, 0.1299], ["As", 0.3754, 0.375, 0.1299], ["As", 0.1246, 0.625, 0.1299], ["As", 0.3754, 0.875, 0.1299], ["As", 0.6246, 0.125, 0.1299], ["As", 0.8754, 0.375, 0.1299], ["As", 0.6246, 0.625, 0.1299], ["As", 0.8754, 0.875, 0.1299], ["Al", 0.9946, 0.0012, 0.0843], ["Ga", 0.2431, 0.2563, 0.0894], ["Al", 0.0047, 0.4974, 0.0855], ["Ga", 0.2517, 0.744, 0.0846], ["Al", 0.5025, 0.9941, 0.0882], ["Ga", 0.7558, 0.2454, 0.0873], ["Al", 0.4971, 0.505, 0.086], ["Ga", 0.7494, 0.7515, 0.0848], ["As", 0.1278, 0.3704, 0.0402], ["As", 0.3725, 0.1262, 0.0538], ["As", 0.125, 0.8735, 0.043], ["As", 0.3706, 0.6132, 0.0374], ["As", 0.6351, 0.3796, 0.0482], ["As", 0.864, 0.1248, 0.0372], ["As", 0.6165, 0.8764, 0.0392], ["As", 0.8789, 0.6216, 0.0433], ["Al", 0.021, 0.2272, 0.9978], ["Ga", 0.2398, 0.0237, 0.0081], ["Al", 0.9965, 0.75, 0.0004], ["Ga", 0.2846, 0.4431, 0.9927], ["Al", 0.5031, 0.2514, 0.0148], ["Ga", 0.695, 0.0368, 0.9956], ["Al", 0.5204, 0.7224, 0.9975], ["Ga", 0.7445, 0.5055, 0.0011], ["Y", 0.7318, 0.9508, 0.4975], ["N", 0.2281, 0.5366, 0.7644], ["O", 0.6691, 0.3001, 0.726], ["O", 0.3692, 0.1418, 0.598], ["O", 0.5155, 0.5331, 0.7131], ["O", 0.3972, 0.3056, 0.9793], ["N", 0.1342, 0.3102, 0.7033], ["O", 0.7437, 0.5207, 0.755], ["Nb", 0.8798, 0.0045, 0.7108], ["O", 0.9935, 0.502, 0.7459], ["Y", 0.6089, 0.5871, 0.9246], ["O", 0.6383, 0.3494, 0.8169], ["O", 0.1512, 0.1101, 0.6345], ["O", 0.2947, 0.2182, 0.9082], ["O", 0.7649, 0.469, 0.6654], ["Y", 0.3039, 0.396, 0.882], ["O", 0.4771, 0.8741, 0.8437], ["O", 0.5271, 0.1223, 0.7599], ["N", 0.8833, 0.1501, 0.5132], ["N", 0.8932, 0.3207, 0.7911], ["O", 0.2501, 0.7423, 0.9087], ["O", 0.9554, 0.7988, 0.8742], ["Y", 0.3026, 0.9968, 0.6378], ["Y", 0.8671, 0.5918, 0.5338], ["O", 0.1267, 0.121, 0.9844], ["Nb", 0.5198, 0.1012, 0.5742], ["O", 0.151, 0.9291, 0.5218], ["O", 0.6825, 0.2844, 0.4808], ["O", 0.8962, 0.8323, 0.9717], ["O", 0.4386, 0.0564, 0.5244], ["Nb", 0.8654, 0.887, 0.9198], ["O", 0.0179, 0.5667, 0.4794], ["Nb", 0.0193, 0.037, 0.532], ["N", 0.3356, 0.0152, 0.959], ["O", 0.1384, 0.2225, 0.7887], ["O", 0.7679, 0.7124, 0.9096], ["O", 0.0843, 0.5589, 0.6664], ["O", 0.9367, 0.9802, 0.5751], ["O", 0.7738, 0.9494, 0.8677], ["O", 0.7538, 0.2133, 0.8905], ["Nb", 0.863, 0.651, 0.8679], ["O", 0.37, 0.0911, 0.691], ["O", 0.0528, 0.319, 0.6223], ["O", 0.6235, 0.611, 0.991], ["O", 0.2271, 0.8042, 0.6315], ["O", 0.6053, 0.6053, 0.858], ["O", 0.5799, 0.8243, 0.5012], ["O", 0.9041, 0.3704, 0.4488], ["O", 0.0004, 0.7284, 0.5471], ["O", 0.063, 0.0094, 0.819], ["Y", 0.1151, 0.1305, 0.9166], ["Nb", 0.6651, 0.4506, 0.7071], ["O", 0.4968, 0.7476, 0.945], ["N", 0.4094, 0.6964, 0.543], ["O", 0.9602, 0.9619, 0.4773], ["Nb", 0.4125, 0.1477, 0.9434], ["O", 0.5702, 0.1467, 0.9816], ["O", 0.107, 0.1697, 0.5452], ["Nb", 0.4225, 0.4744, 0.6546], ["O", 0.2422, 0.9856, 0.8783], ["Y", 0.7866, 0.0543, 0.6132], ["Y", 0.5927, 0.7381, 0.8102], ["Y", 0.8937, 0.9001, 0.814], ["O", 0.5125, 0.0683, 0.905], ["O", 0.6714, 0.6091, 0.5432], ["O", 0.3843, 0.8895, 0.4498], ["Y", 0.2147, 0.2765, 0.5866], ["Nb", 0.6768, 0.0761, 0.8859], ["O", 0.3951, 0.3228, 0.7425], ["O", 0.8234, 0.7668, 0.481], ["O", 0.4927, 0.4333, 0.8918], ["O", 0.3383, 0.406, 0.6153], ["Nb", 0.151, 0.6175, 0.8102], ["Nb", 0.2115, 0.9444, 0.8253], ["Y", 0.2688, 0.5578, 0.5161], ["Y", 0.8754, 0.3893, 0.6145], ["O", 0.7365, 0.0812, 0.7215], ["O", 0.6702, 0.0159, 0.5571], ["Nb", 0.0497, 0.2006, 0.6665], ["O", 0.7296, 0.9933, 0.9404], ["O", 0.1777, 0.3983, 0.5354], ["Y", 0.7085, 0.1948, 0.7814], ["Nb", 0.5536, 0.6655, 0.5117], ["O", 0.1975, 0.7808, 0.8128], ["Nb", 0.129, 0.4764, 0.7109], ["N", 0.2436, 0.4888, 0.9395], ["O", 0.8631, 0.09, 0.8003], ["O", 0.5524, 0.8783, 0.7662], ["O", 0.2295, 0.7229, 0.4794], ["O", 0.4492, 0.5346, 0.4844], ["O", 0.5991, 0.0494, 0.4608], ["Nb", 0.348, 0.7256, 0.5991], ["Y", 0.3912, 0.8698, 0.9081], ["O", 0.8231, 0.4932, 0.8475], ["Y", 0.039, 0.776, 0.4874], ["O", 0.9909, 0.2735, 0.9483], ["O", 0.7833, 0.7355, 0.8213], ["O", 0.9827, 0.6142, 0.8143], ["Nb", 0.489, 0.9974, 0.7958], ["O", 0.757, 0.4621, 0.9457], ["O", 0.913, 0.5675, 0.5972], ["N", 0.1935, 0.5499, 0.8577], ["O", 0.6262, 0.6272, 0.4527], ["O", 0.8578, 0.9338, 0.6617], ["O", 0.4996, 0.5742, 0.7895], ["Y", 0.0323, 0.3118, 0.5023], ["Nb", 0.3878, 0.479, 0.7558], ["Y", 0.2707, 0.1743, 0.7412], ["O", 0.9771, 0.9982, 0.9163], ["O", 0.5897, 0.081, 0.6306], ["O", 0.9808, 0.5628, 0.9005], ["O", 0.8868, 0.183, 0.6595], ["N", 0.3177, 0.0198, 0.7895], ["O", 0.0837, 0.6689, 0.9683], ["Nb", 0.7724, 0.2596, 0.5336], ["O", 0.541, 0.3604, 0.6635], ["Nb", 0.9965, 0.1962, 0.8121], ["O", 0.7675, 0.237, 0.592], ["Y", 0.3465, 0.8865, 0.517], ["O", 0.4486, 0.6292, 0.6325], ["Nb", 0.5396, 0.4598, 0.836], ["Y", 0.8837, 0.3699, 0.9058], ["Y", 0.5007, 0.2081, 0.4846], ["O", 0.3955, 0.891, 0.5882], ["O", 0.5654, 0.2401, 0.5495], ["O", 0.8945, 0.8852, 0.7484], ["Y", 0.5536, 0.163, 0.6913], ["Y", 0.0569, 0.684, 0.6095], ["O", 0.3862, 0.4081, 0.818], ["O", 0.1088, 0.1583, 0.4555], ["O", 0.3414, 0.294, 0.4693], ["O", 0.0203, 0.2395, 0.8668], ["Nb", 0.8768, 0.4831, 0.7874], ["O", 0.6124, 0.0824, 0.8312], ["O", 0.2206, 0.628, 0.58], ["N", 0.8722, 0.3881, 0.5389], ["O", 0.3069, 0.4925, 0.696], ["Nb", 0.152, 0.6155, 0.9196], ["O", 0.0353, 0.0813, 0.7129]]}, "definitions": "The barrier for holes is the channel's valence edge less the insulator's, and that for electrons is the insulator's conduction edge less the channel's. By our own rule, the glass's valence edge passes over one filled level for every 20 anions, which in oxides usually puts it 0.2 to 0.7 eV under the highest, and with nitrogen can put it further. Its conduction edge passes over up to as many empty levels that are spread over fewer than ten atoms.", "run_times": ["r²SCAN and HSE06 on the channel's crystal in our DFT code (8 atoms): 41 s on 16 vCPUs (AMD EPYC).", "melt, quench and vibrations of the glass with PET-MAD, 6 runs (99 atoms): 1,656 to 3,267 s each on 4 vCPUs (AMD EPYC).", "r²SCAN relaxation of the glass in our DFT code, 6 runs (99 atoms): 288 to 817 s each on 16 vCPUs (AMD EPYC, Intel Xeon).", "levels of the glass in our DFT code, once with HSE06 and twice with dielectric-dependent PBE0, 6 runs (99 atoms): 209 to 540 s each on 16 vCPUs (AMD EPYC, Intel Xeon).", "melt and quench of the insulator on the channel with PET-MAD, 10 runs (227 atoms): 966 to 1,343 s each on 16 vCPUs (AMD EPYC).", "r²SCAN relaxation of the stack in our DFT code, 10 runs (227 atoms): 185 to 435 s each on 16 vCPUs (AMD EPYC, Intel Xeon)."]}